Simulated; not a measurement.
{"formula": "UGe3", "space_group": "Pm-3m", "property": "phonon-limited electrical resistivity", "method": {"name": "An attempt at harmonic phonons and their coupling to each spin's electrons by linear response in PBEsol, without spin–orbit coupling", "program": "dft", "known_error": "It leaves out magnons and disorder of the spins, and in our tests it gave 0.24 to 0.79 times the measured resistivities of seven magnets that are ordered at 300 K, and Fe's current a polarisation of 21%, against 77% measured in a film (arXiv:2412.20531), but no crystal in those tests has f electrons among its bands."}, "notes": ["It's in PBEsol since we don't run r²SCAN's linear response on magnets.", "The remaining notes are on the crystal's structure and ground state.", "A partly filled 5f shell has several states in r²SCAN, and a calculation can end in one that is up to 0.1 eV per atom above the lowest, with another gap and another ranking of the magnetic orders. In our tests, r²SCAN's volumes for metals with moments on uranium ran from 4% too small to 7% too large.", "DFT can miss strong correlation in the 5f bands of uranium, so the real states at the Fermi level may be quite different.", "r²SCAN can give a metal moments that are too large, or that the real one lacks, and can choose the wrong order."], "caution": "The crystal's structure or ground state is in some doubt; see the notes after the results.", "structure": {"cell": {"a": 4.234}, "sites": [["U", "1a", 0, 0, 0], ["Ge", "3c", 0, 0.5, 0.5]], "relaxed_in": "r²SCAN", "starting_structure": "a measured one from the Crystallography Open Database"}, "values": {"resistivity_300K_microohm_cm": null}, "ground_state": {"method": "r²SCAN", "program": "dft", "energy_above_hull_meV_per_atom": 0, "magnetic_order": "antiferromagnetic"}, "notes_on_the_results": {"notes": ["No value is given. PBEsol loses its moments, so the response would be of another state than the ground state's. Either state may be the real one. PBEsol treats the f electrons of U as ordinary band electrons, which is wrong where they are nearly localised.", "The remaining notes are on the crystal's structure and ground state.", "The ground state's moments on uranium are the spins alone, without the orbital moments that spin–orbit coupling brings. The real moments on uranium, and their order, may be quite different, and in many such metals they vanish.", "In its magnetic order, a distortion strains the crystal by up to 0.3%, which is averaged out in the structure that is given."]}, "run_times": {"this_property": ["PBEsol single point, 3 runs (8 atoms): from 7 s (64 k-points, spin-polarised) to 17 s (576 k-points, spin-polarised) on 4 vCPUs (Intel Xeon), summing to 37 s.", "PBEsol relaxation (8 atoms, 294 k-points, spin-polarised, 6 steps): 16 s on 16 vCPUs (AMD EPYC).", "Together these used 6.7 vCPU-minutes."]}}